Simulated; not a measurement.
{"material": "amorphous Ga₂O₃ on Ge", "family": "amorphous insulators on silicon, germanium and other cubic channels", "design": {"channel": "Ge", "host": "Ga", "guest": null, "share": 0.3, "nitrogen": 0}, "what": "one periodic stack of amorphous Ga₂O₃ and Ge(001), with two interfaces", "formula": "Ga60Ge88O106", "method": "A stack is periodic, with two abrupt interfaces on Ge(001), and has no native oxide, interlayer, hydrogen or fixed charge. The insulator has just enough extra anions to take the electrons of the faces' cut bonds. The insulator was melted and quenched between the faces by the learned potential PET-MAD, with every mass set to 25 u, under restraints that keep the channel whole, its back bonds free of anions, the anions apart and the film unpolarised. Then r²SCAN relaxed it for up to about eight steps at one k-point, with the channel's inner planes held, and lined up the two sides by the potentials at their atoms. The insulator's edges are medians over 6 cells of the glass alone, which PET-MAD quenched and r²SCAN relaxed. They are from PBE0 with 1/ε∞ of exact exchange, in one snapshot of PET-MAD's zero-point and 300 K vibrations. The channel's edges are HSE06's at r²SCAN's lattice, with the valence edge raised as spin–orbit coupling raises r²SCAN's. The code is our DFT code, but for the channel's lattice and spin–orbit shift and the glass's ε∞, which are VASP's.", "check_against_measurements": {"summary": "This method failed its check, against internal photoemission from one group on 12 channels and photoemission from seven groups on silicon. Between channels, a change in the insulator's conduction edge over the channel's valence edge was 0.68 eV off (root mean square), where 0.5 was allowed and predicting no change gives 0.70. A change of insulator was 0.69 eV off for electrons, against 0.64, and 0.87 for holes, against 0.92. Without silica, both were about twice as far off as predicting no change. Against internal photoemission, the conduction edges of insulators other than silica lay 0.5 eV too low on silicon, on average, and 0.5 eV too high on germanium. Barriers for holes were 0.7 eV too high on average, and Al₂O₃'s and HfO₂'s on silicon 0.9 to 2.3 eV too high. Nine of the alloy channels weren't compared, SiGe among them. The channel's gap, which the barrier for electrons subtracts, is unchecked, as are the density, the permittivity and the bonds.", "properties": {}}, "caveats": ["The potential feels no long-range field, and it sets where the ions near the interface end up, and so the interface's dipole. Melting eight pairs again in r²SCAN moved their mean barriers by up to 0.7 eV, and the standard errors leave that out.", "A stack has a gap if r²SCAN gives it over 0.3 eV at its one k-point. The others are averaged in, and the mean is unsound if they are the majority.", "By our own rule, a cell is partly crystallised if its cations' strongest Bragg peak is over half a perfect crystal's. Glassy ones have 0.15 to 0.4 of it, and some lie between.", "The hybrid's gaps of these glasses can miss those of real films by about 2 eV either way. Silica's is 9.9 eV against a measured 8.9 (Afanas'ev and Stesmans, 2000)."], "this_stack": {"electron_barrier_ev": 0.259, "hole_barrier_ev": 3.809, "r2scan_gap_at_one_k_point_ev": 0.601}, "mean_of_all_stacks": {"electron_barrier_ev": 0.398, "hole_barrier_ev": 3.67, "percent_with_a_gap": 70.0}, "partly_crystallised": false, "strongest_bragg_peak_of_the_cations": 0.173, "mean_atom_of_the_channel_faces": {"bonds_to_insulator_anions": 2.062, "bonds_to_insulator_cations": 0.0, "bonds_along_the_face": 0.0, "share_with_under_four_bonds": 0.0}, "largest_force_left_ev_angstrom": 0.056, "quench_ps": 15.0, "structure_from_learned_potential": {"lattice_angstrom": [[11.361, 0.0, 0.0], [0.0, 11.361, 0.0], [0.0, 0.0, 32.539]], "sites_fractional": [["Ge", 0.9662, 0.9742, 0.4432], ["Ge", 0.2617, 0.2113, 0.444], ["Ge", 0.0129, 0.514, 0.4363], ["Ge", 0.2291, 0.7182, 0.4396], ["Ge", 0.5274, 0.0266, 0.4303], ["Ge", 0.7408, 0.2316, 0.4333], ["Ge", 0.5338, 0.5369, 0.4451], ["Ge", 0.7426, 0.7598, 0.4436], ["Ge", 0.1342, 0.3607, 0.401], ["Ge", 0.3777, 0.1267, 0.3889], ["Ge", 0.1215, 0.8733, 0.3992], ["Ge", 0.38, 0.6207, 0.3967], ["Ge", 0.624, 0.3829, 0.3974], ["Ge", 0.879, 0.1167, 0.3926], ["Ge", 0.6275, 0.8709, 0.3928], ["Ge", 0.8734, 0.636, 0.3955], ["Ge", 0.0052, 0.2497, 0.3521], ["Ge", 0.247, 0.9952, 0.3512], ["Ge", 0.0021, 0.7531, 0.3509], ["Ge", 0.2511, 0.4932, 0.3532], ["Ge", 0.5046, 0.2576, 0.3498], ["Ge", 0.7508, 0.9974, 0.3491], ["Ge", 0.4971, 0.7483, 0.3506], ["Ge", 0.7521, 0.5031, 0.352], ["Ge", 0.125, 0.125, 0.3055], ["Ge", 0.375, 0.375, 0.3055], ["Ge", 0.125, 0.625, 0.3055], ["Ge", 0.375, 0.875, 0.3055], ["Ge", 0.625, 0.125, 0.3055], ["Ge", 0.875, 0.375, 0.3055], ["Ge", 0.625, 0.625, 0.3055], ["Ge", 0.875, 0.875, 0.3055], ["Ge", 0.0, 0.0, 0.2619], ["Ge", 0.25, 0.25, 0.2619], ["Ge", 0.0, 0.5, 0.2619], ["Ge", 0.25, 0.75, 0.2619], ["Ge", 0.5, 0.0, 0.2619], ["Ge", 0.75, 0.25, 0.2619], ["Ge", 0.5, 0.5, 0.2619], ["Ge", 0.75, 0.75, 0.2619], ["Ge", 0.125, 0.375, 0.2182], ["Ge", 0.375, 0.125, 0.2182], ["Ge", 0.125, 0.875, 0.2182], ["Ge", 0.375, 0.625, 0.2182], ["Ge", 0.625, 0.375, 0.2182], ["Ge", 0.875, 0.125, 0.2182], ["Ge", 0.625, 0.875, 0.2182], ["Ge", 0.875, 0.625, 0.2182], ["Ge", 0.0, 0.25, 0.1746], ["Ge", 0.25, 0.0, 0.1746], ["Ge", 0.0, 0.75, 0.1746], ["Ge", 0.25, 0.5, 0.1746], ["Ge", 0.5, 0.25, 0.1746], ["Ge", 0.75, 0.0, 0.1746], ["Ge", 0.5, 0.75, 0.1746], ["Ge", 0.75, 0.5, 0.1746], ["Ge", 0.125, 0.125, 0.1309], ["Ge", 0.375, 0.375, 0.1309], ["Ge", 0.125, 0.625, 0.1309], ["Ge", 0.375, 0.875, 0.1309], ["Ge", 0.625, 0.125, 0.1309], ["Ge", 0.875, 0.375, 0.1309], ["Ge", 0.625, 0.625, 0.1309], ["Ge", 0.875, 0.875, 0.1309], ["Ge", 0.9995, 0.0039, 0.086], ["Ge", 0.2476, 0.2567, 0.0839], ["Ge", 0.0073, 0.4996, 0.0862], ["Ge", 0.2522, 0.751, 0.0871], ["Ge", 0.4957, 0.0041, 0.0903], ["Ge", 0.7526, 0.2477, 0.0865], ["Ge", 0.5008, 0.4986, 0.0857], ["Ge", 0.7538, 0.7497, 0.0869], ["Ge", 0.1279, 0.3844, 0.0359], ["Ge", 0.3827, 0.1312, 0.0454], ["Ge", 0.1377, 0.8905, 0.0454], ["Ge", 0.3823, 0.6316, 0.0425], ["Ge", 0.6285, 0.3724, 0.0433], ["Ge", 0.8787, 0.1279, 0.04], ["Ge", 0.6215, 0.881, 0.0499], ["Ge", 0.8964, 0.6398, 0.0443], ["Ge", 0.9747, 0.2777, 0.9929], ["Ge", 0.2759, 0.9992, 0.0002], ["Ge", 0.0371, 0.7606, 0.9989], ["Ge", 0.2433, 0.5392, 0.9946], ["Ge", 0.5277, 0.2207, 0.0], ["Ge", 0.7297, 0.0084, 0.0045], ["Ge", 0.4845, 0.7859, 0.0029], ["Ge", 0.7751, 0.497, 0.0103], ["Ga", 0.8766, 0.1881, 0.6138], ["O", 0.1541, 0.6001, 0.6273], ["Ga", 0.7795, 0.6407, 0.7972], ["O", 0.599, 0.5991, 0.5878], ["O", 0.6796, 0.2133, 0.6075], ["O", 0.5097, 0.8418, 0.8219], ["O", 0.4148, 0.1908, 0.726], ["O", 0.2776, 0.6587, 0.8833], ["Ga", 0.748, 0.5172, 0.5875], ["Ga", 0.4852, 0.5455, 0.5498], ["Ga", 0.6402, 0.9353, 0.7982], ["Ga", 0.6463, 0.8071, 0.7095], ["Ga", 0.5404, 0.079, 0.7304], ["Ga", 0.0543, 0.884, 0.9042], ["Ga", 0.0895, 0.9693, 0.7141], ["O", 0.3432, 0.6111, 0.5668], ["O", 0.8006, 0.8419, 0.6848], ["Ga", 0.1351, 0.3021, 0.6564], ["Ga", 0.3735, 0.8394, 0.6908], ["Ga", 0.8423, 0.1465, 0.7984], ["O", 0.0347, 0.3551, 0.7723], ["O", 0.0793, 0.6775, 0.5426], ["Ga", 0.0564, 0.8389, 0.5707], ["O", 0.5428, 0.7563, 0.9547], ["O", 0.9439, 0.4741, 0.4841], ["O", 0.3918, 0.792, 0.6344], ["O", 0.6434, 0.1983, 0.7015], ["O", 0.9894, 0.1505, 0.8225], ["Ga", 0.5015, 0.1947, 0.8282], ["O", 0.1216, 0.6018, 0.7613], ["O", 0.5081, 0.6007, 0.8552], ["O", 0.0196, 0.8242, 0.7371], ["Ga", 0.7856, 0.7689, 0.5452], ["Ga", 0.106, 0.3086, 0.5699], ["O", 0.9941, 0.2666, 0.939], ["Ga", 0.3919, 0.55, 0.8969], ["O", 0.1315, 0.0705, 0.7531], ["O", 0.711, 0.0021, 0.5401], ["O", 0.9761, 0.7894, 0.6189], ["O", 0.218, 0.3583, 0.6098], ["O", 0.6005, 0.7183, 0.6621], ["Ga", 0.6083, 0.7471, 0.8552], ["O", 0.5484, 0.0862, 0.7913], ["Ga", 0.6588, 0.0536, 0.5917], ["O", 0.9827, 0.3525, 0.865], ["Ga", 0.8425, 0.8808, 0.6317], ["Ga", 0.6807, 0.8168, 0.9351], ["Ga", 0.7957, 0.009, 0.8787], ["Ga", 0.8788, 0.029, 0.537], ["Ga", 0.7973, 0.2442, 0.7113], ["O", 0.2367, 0.2589, 0.7988], ["O", 0.009, 0.8441, 0.9558], ["O", 0.3554, 0.393, 0.8761], ["Ga", 0.5597, 0.5628, 0.6485], ["Ga", 0.9294, 0.4035, 0.8132], ["Ga", 0.4762, 0.3234, 0.9089], ["O", 0.0752, 0.7411, 0.8777], ["O", 0.7282, 0.3908, 0.55], ["Ga", 0.2628, 0.2756, 0.8538], ["O", 0.4655, 0.3401, 0.7992], ["Ga", 0.679, 0.5175, 0.7337], ["Ga", 0.1409, 0.6239, 0.9163], ["Ga", 0.8989, 0.7428, 0.7139], ["O", 0.0291, 0.9947, 0.6633], ["O", 0.3754, 0.2429, 0.4801], ["O", 0.0548, 0.4047, 0.6881], ["O", 0.1592, 0.1852, 0.8833], ["O", 0.1945, 0.0818, 0.462], ["O", 0.9021, 0.5587, 0.813], ["O", 0.2222, 0.8176, 0.5748], ["Ga", 0.3585, 0.1235, 0.6712], ["Ga", 0.6045, 0.2793, 0.6536], ["Ga", 0.1728, 0.7397, 0.7405], ["O", 0.5856, 0.2682, 0.8704], ["Ga", 0.8955, 0.4487, 0.6741], ["O", 0.2918, 0.7579, 0.487], ["Ga", 0.4163, 0.1207, 0.5127], ["O", 0.2973, 0.6725, 0.7011], ["Ga", 0.2164, 0.7793, 0.8494], ["Ga", 0.6038, 0.2899, 0.5612], ["Ga", 0.3015, 0.6535, 0.6249], ["O", 0.4896, 0.8668, 0.5629], ["O", 0.5838, 0.9733, 0.6309], ["O", 0.6799, 0.7868, 0.5011], ["O", 0.2048, 0.1736, 0.676], ["O", 0.4438, 0.2547, 0.6448], ["O", 0.5218, 0.4771, 0.9246], ["O", 0.8116, 0.2562, 0.4797], ["O", 0.8661, 0.3915, 0.984], ["O", 0.6978, 0.6868, 0.8981], ["O", 0.9894, 0.0391, 0.4937], ["O", 0.4113, 0.5917, 0.7777], ["Ga", 0.3497, 0.2969, 0.7589], ["O", 0.7529, 0.6752, 0.7381], ["Ga", 0.0047, 0.6367, 0.6349], ["O", 0.2828, 0.4193, 0.7294], ["O", 0.797, 0.4154, 0.7199], ["O", 0.7236, 0.7791, 0.8156], ["O", 0.7757, 0.907, 0.9673], ["O", 0.4829, 0.5237, 0.4954], ["O", 0.1471, 0.2376, 0.5247], ["O", 0.0152, 0.5417, 0.9325], ["Ga", 0.5068, 0.4993, 0.8099], ["O", 0.486, 0.7861, 0.732], ["O", 0.2923, 0.0285, 0.6246], ["O", 0.7632, 0.0233, 0.822], ["O", 0.8188, 0.1699, 0.8899], ["O", 0.3733, 0.8848, 0.9864], ["Ga", 0.1468, 0.0783, 0.5183], ["O", 0.4753, 0.3891, 0.5703], ["O", 0.2272, 0.8757, 0.7128], ["O", 0.9835, 0.4113, 0.5577], ["O", 0.6508, 0.9484, 0.7412], ["O", 0.6705, 0.9123, 0.8889], ["O", 0.4394, 0.9956, 0.6941], ["O", 0.6334, 0.1271, 0.4498], ["O", 0.8323, 0.6142, 0.5487], ["O", 0.1263, 0.6081, 0.4577], ["O", 0.157, 0.6703, 0.9783], ["Ga", 0.3823, 0.5522, 0.7218], ["O", 0.3798, 0.1559, 0.8669], ["Ga", 0.0868, 0.1965, 0.7794], ["O", 0.714, 0.5866, 0.973], ["O", 0.8782, 0.1539, 0.745], ["O", 0.666, 0.6174, 0.4482], ["Ga", 0.3408, 0.931, 0.5814], ["Ga", 0.2415, 0.6983, 0.5349], ["Ga", 0.5864, 0.9116, 0.5183], ["O", 0.9131, 0.8675, 0.5437], ["O", 0.9575, 0.0037, 0.8901], ["O", 0.7744, 0.4273, 0.9016], ["O", 0.5384, 0.5124, 0.7072], ["O", 0.047, 0.215, 0.6157], ["O", 0.633, 0.1152, 0.9818], ["Ga", 0.745, 0.2984, 0.8685], ["Ga", 0.8695, 0.33, 0.5235], ["O", 0.2626, 0.7884, 0.7958], ["O", 0.3014, 0.035, 0.5384], ["O", 0.2328, 0.0619, 0.9537], ["O", 0.5339, 0.1501, 0.5501], ["O", 0.656, 0.4319, 0.6407], ["Ga", 0.9922, 0.18, 0.8807], ["O", 0.8819, 0.188, 0.556], ["O", 0.6581, 0.5223, 0.7901], ["Ga", 0.1292, 0.059, 0.6258], ["O", 0.0776, 0.0085, 0.5713], ["Ga", 0.9394, 0.415, 0.9158], ["O", 0.7287, 0.8049, 0.597], ["Ga", 0.2642, 0.0658, 0.8985], ["Ga", 0.5664, 0.8186, 0.6148], ["Ga", 0.6707, 0.542, 0.9217], ["O", 0.3993, 0.5226, 0.6423], ["Ga", 0.1183, 0.4619, 0.7381], ["O", 0.8548, 0.8716, 0.4585], ["Ga", 0.9782, 0.5597, 0.5307], ["O", 0.859, 0.2821, 0.6601], ["O", 0.7909, 0.3017, 0.8136], ["Ga", 0.3766, 0.3778, 0.615], ["O", 0.9547, 0.6108, 0.6894], ["O", 0.8785, 0.5252, 0.6237], ["Ga", 0.4198, 0.7579, 0.7832], ["O", 0.2777, 0.5166, 0.9425], ["O", 0.4833, 0.9853, 0.4826], ["O", 0.2097, 0.9213, 0.8816], ["O", 0.444, 0.2511, 0.9562], ["O", 0.8261, 0.0324, 0.6128]]}, "structure_after_r2scan": {"lattice_angstrom": [[11.361, 0.0, 0.0], [0.0, 11.361, 0.0], [0.0, 0.0, 32.539]], "sites_fractional": [["Ge", 0.9565, 0.9741, 0.44], ["Ge", 0.2457, 0.2136, 0.4398], ["Ge", 0.0098, 0.5245, 0.4321], ["Ge", 0.2275, 0.7251, 0.4359], ["Ge", 0.5217, 0.0316, 0.4283], ["Ge", 0.7353, 0.2324, 0.4309], ["Ge", 0.5289, 0.5375, 0.4419], ["Ge", 0.7356, 0.7595, 0.4387], ["Ge", 0.1255, 0.3659, 0.3996], ["Ge", 0.3715, 0.1296, 0.3877], ["Ge", 0.1165, 0.8766, 0.3982], ["Ge", 0.3773, 0.6245, 0.395], ["Ge", 0.621, 0.3839, 0.3963], ["Ge", 0.8733, 0.1191, 0.3911], ["Ge", 0.6196, 0.8751, 0.3915], ["Ge", 0.8702, 0.6397, 0.3922], ["Ge", 0.0028, 0.249, 0.3506], ["Ge", 0.2452, 0.9948, 0.3499], ["Ge", 0.0018, 0.7543, 0.3489], ["Ge", 0.2497, 0.4933, 0.3521], ["Ge", 0.5033, 0.2568, 0.3489], ["Ge", 0.7485, 0.9964, 0.3479], ["Ge", 0.4959, 0.7486, 0.3489], ["Ge", 0.7509, 0.5024, 0.3505], ["Ge", 0.125, 0.125, 0.3055], ["Ge", 0.375, 0.375, 0.3055], ["Ge", 0.125, 0.625, 0.3055], ["Ge", 0.375, 0.875, 0.3055], ["Ge", 0.625, 0.125, 0.3055], ["Ge", 0.875, 0.375, 0.3055], ["Ge", 0.625, 0.625, 0.3055], ["Ge", 0.875, 0.875, 0.3055], ["Ge", 0.0, 0.0, 0.2619], ["Ge", 0.25, 0.25, 0.2619], ["Ge", 0.0, 0.5, 0.2619], ["Ge", 0.25, 0.75, 0.2619], ["Ge", 0.5, 0.0, 0.2619], ["Ge", 0.75, 0.25, 0.2619], ["Ge", 0.5, 0.5, 0.2619], ["Ge", 0.75, 0.75, 0.2619], ["Ge", 0.125, 0.375, 0.2182], ["Ge", 0.375, 0.125, 0.2182], ["Ge", 0.125, 0.875, 0.2182], ["Ge", 0.375, 0.625, 0.2182], ["Ge", 0.625, 0.375, 0.2182], ["Ge", 0.875, 0.125, 0.2182], ["Ge", 0.625, 0.875, 0.2182], ["Ge", 0.875, 0.625, 0.2182], ["Ge", 0.0, 0.25, 0.1746], ["Ge", 0.25, 0.0, 0.1746], ["Ge", 0.0, 0.75, 0.1746], ["Ge", 0.25, 0.5, 0.1746], ["Ge", 0.5, 0.25, 0.1746], ["Ge", 0.75, 0.0, 0.1746], ["Ge", 0.5, 0.75, 0.1746], ["Ge", 0.75, 0.5, 0.1746], ["Ge", 0.125, 0.125, 0.1309], ["Ge", 0.375, 0.375, 0.1309], ["Ge", 0.125, 0.625, 0.1309], ["Ge", 0.375, 0.875, 0.1309], ["Ge", 0.625, 0.125, 0.1309], ["Ge", 0.875, 0.375, 0.1309], ["Ge", 0.625, 0.625, 0.1309], ["Ge", 0.875, 0.875, 0.1309], ["Ge", 0.9988, 0.0028, 0.086], ["Ge", 0.2468, 0.2553, 0.0844], ["Ge", 0.0054, 0.499, 0.0861], ["Ge", 0.2502, 0.7508, 0.0874], ["Ge", 0.4975, 0.0014, 0.0893], ["Ge", 0.7502, 0.2471, 0.0859], ["Ge", 0.4995, 0.4981, 0.0859], ["Ge", 0.7523, 0.7499, 0.0869], ["Ge", 0.1217, 0.3781, 0.0352], ["Ge", 0.3766, 0.1249, 0.0448], ["Ge", 0.1324, 0.8845, 0.0444], ["Ge", 0.3747, 0.6269, 0.0423], ["Ge", 0.6234, 0.3709, 0.042], ["Ge", 0.8711, 0.1193, 0.0388], ["Ge", 0.6191, 0.875, 0.0464], ["Ge", 0.8892, 0.6342, 0.0439], ["Ge", 0.9665, 0.2679, 0.9932], ["Ge", 0.2716, 0.9909, 0.9993], ["Ge", 0.0275, 0.7528, 0.9994], ["Ge", 0.2334, 0.5339, 0.9948], ["Ge", 0.5191, 0.218, 0.0], ["Ge", 0.7212, 0.006, 0.9997], ["Ge", 0.4745, 0.7781, 0.0022], ["Ge", 0.7711, 0.4923, 0.0083], ["Ga", 0.8523, 0.1749, 0.614], ["O", 0.127, 0.5949, 0.6243], ["Ga", 0.7511, 0.6267, 0.7959], ["O", 0.5726, 0.5905, 0.5851], ["O", 0.6508, 0.2056, 0.606], ["O", 0.4841, 0.8315, 0.8192], ["O", 0.3853, 0.1821, 0.7236], ["O", 0.2584, 0.6455, 0.8814], ["Ga", 0.721, 0.508, 0.5855], ["Ga", 0.4606, 0.5375, 0.5463], ["Ga", 0.6133, 0.9265, 0.7965], ["Ga", 0.6198, 0.7958, 0.7083], ["Ga", 0.511, 0.0694, 0.7289], ["Ga", 0.0302, 0.8685, 0.9041], ["Ga", 0.0632, 0.9598, 0.7119], ["O", 0.3166, 0.603, 0.5612], ["O", 0.7742, 0.8309, 0.6834], ["Ga", 0.1078, 0.2945, 0.6548], ["Ga", 0.3452, 0.8269, 0.6896], ["Ga", 0.8149, 0.1325, 0.7987], ["O", 0.0072, 0.3433, 0.7726], ["O", 0.0549, 0.6738, 0.5384], ["Ga", 0.0327, 0.8305, 0.5692], ["O", 0.5301, 0.7365, 0.9541], ["O", 0.9296, 0.4928, 0.477], ["O", 0.3655, 0.7794, 0.6331], ["O", 0.6132, 0.1886, 0.6996], ["O", 0.9638, 0.1332, 0.8216], ["Ga", 0.4774, 0.1841, 0.8273], ["O", 0.0817, 0.5934, 0.7581], ["O", 0.4854, 0.5934, 0.8538], ["O", 0.9928, 0.8155, 0.7345], ["Ga", 0.76, 0.7606, 0.5434], ["Ga", 0.0785, 0.3042, 0.5684], ["O", 0.9773, 0.2463, 0.9389], ["Ga", 0.375, 0.5405, 0.8968], ["O", 0.103, 0.0755, 0.746], ["O", 0.6888, 0.9982, 0.5383], ["O", 0.9481, 0.7772, 0.6162], ["O", 0.189, 0.3551, 0.6084], ["O", 0.5756, 0.7103, 0.6598], ["Ga", 0.587, 0.7425, 0.8542], ["O", 0.5209, 0.0771, 0.7892], ["Ga", 0.6353, 0.0452, 0.5905], ["O", 0.9581, 0.3344, 0.8653], ["Ga", 0.8171, 0.8697, 0.6306], ["Ga", 0.6617, 0.8024, 0.933], ["Ga", 0.7676, 0.9921, 0.8805], ["Ga", 0.8572, 0.0181, 0.5342], ["Ga", 0.7663, 0.2334, 0.7111], ["O", 0.2114, 0.2471, 0.7993], ["O", 0.9871, 0.8318, 0.9561], ["O", 0.3355, 0.3804, 0.876], ["Ga", 0.53, 0.5566, 0.6463], ["Ga", 0.9035, 0.3902, 0.8147], ["Ga", 0.4583, 0.3145, 0.909], ["O", 0.0536, 0.7257, 0.8778], ["O", 0.6993, 0.3798, 0.5483], ["Ga", 0.2406, 0.2624, 0.8546], ["O", 0.44, 0.3287, 0.7978], ["Ga", 0.6481, 0.5076, 0.7318], ["Ga", 0.1257, 0.6105, 0.9162], ["Ga", 0.8716, 0.7313, 0.7129], ["O", 0.0077, 0.9819, 0.6599], ["O", 0.3574, 0.2402, 0.4772], ["O", 0.0266, 0.3941, 0.6874], ["O", 0.1362, 0.1669, 0.8816], ["O", 0.1683, 0.0884, 0.4571], ["O", 0.8728, 0.5443, 0.8121], ["O", 0.2007, 0.8079, 0.5721], ["Ga", 0.3354, 0.1133, 0.6676], ["Ga", 0.5773, 0.2722, 0.6522], ["Ga", 0.1455, 0.7301, 0.7402], ["O", 0.5625, 0.2567, 0.8691], ["Ga", 0.8666, 0.4367, 0.6726], ["O", 0.2807, 0.763, 0.4851], ["Ga", 0.3935, 0.1149, 0.5088], ["O", 0.2675, 0.6631, 0.7032], ["Ga", 0.1928, 0.7657, 0.8491], ["Ga", 0.5726, 0.2814, 0.5605], ["Ga", 0.2736, 0.648, 0.6177], ["O", 0.4655, 0.859, 0.5598], ["O", 0.5534, 0.9664, 0.6282], ["O", 0.6623, 0.7849, 0.498], ["O", 0.1806, 0.162, 0.6692], ["O", 0.4168, 0.2484, 0.6421], ["O", 0.508, 0.4674, 0.9224], ["O", 0.82, 0.2612, 0.4744], ["O", 0.8607, 0.3843, 0.9815], ["O", 0.6813, 0.674, 0.895], ["O", 0.9721, 0.0324, 0.4923], ["O", 0.3861, 0.5798, 0.7772], ["Ga", 0.3219, 0.2849, 0.7585], ["O", 0.725, 0.6632, 0.7362], ["Ga", 0.9763, 0.6247, 0.6326], ["O", 0.253, 0.4085, 0.7295], ["O", 0.7652, 0.4047, 0.7176], ["O", 0.6972, 0.7675, 0.8123], ["O", 0.7522, 0.9205, 0.9549], ["O", 0.4794, 0.5179, 0.4924], ["O", 0.1323, 0.2322, 0.5253], ["O", 0.0046, 0.5214, 0.9298], ["Ga", 0.4807, 0.4878, 0.81], ["O", 0.4592, 0.7732, 0.7301], ["O", 0.2719, 0.0204, 0.6199], ["O", 0.7333, 0.0116, 0.8227], ["O", 0.7948, 0.153, 0.8896], ["O", 0.371, 0.881, 0.9829], ["Ga", 0.1252, 0.0764, 0.5144], ["O", 0.4452, 0.3821, 0.5674], ["O", 0.2012, 0.8678, 0.7124], ["O", 0.9568, 0.403, 0.5518], ["O", 0.6217, 0.9378, 0.7393], ["O", 0.6376, 0.8925, 0.885], ["O", 0.4114, 0.9851, 0.6921], ["O", 0.6277, 0.1299, 0.4491], ["O", 0.8065, 0.6057, 0.5473], ["O", 0.1273, 0.6129, 0.4529], ["O", 0.1427, 0.6604, 0.9765], ["Ga", 0.3529, 0.5413, 0.7219], ["O", 0.3566, 0.1408, 0.8651], ["Ga", 0.062, 0.1854, 0.7805], ["O", 0.7141, 0.5803, 0.9694], ["O", 0.8418, 0.139, 0.7447], ["O", 0.6642, 0.6148, 0.4433], ["Ga", 0.3168, 0.9254, 0.5763], ["Ga", 0.216, 0.6943, 0.5293], ["Ga", 0.5657, 0.9059, 0.5159], ["O", 0.8891, 0.8585, 0.542], ["O", 0.9326, 0.9849, 0.8874], ["O", 0.7554, 0.4116, 0.9016], ["O", 0.5075, 0.5048, 0.7048], ["O", 0.0184, 0.2106, 0.6138], ["O", 0.6269, 0.1186, 0.9801], ["Ga", 0.7223, 0.2832, 0.8693], ["Ga", 0.8382, 0.3139, 0.5249], ["O", 0.2354, 0.7728, 0.7946], ["O", 0.2774, 0.0238, 0.532], ["O", 0.2207, 0.0499, 0.9529], ["O", 0.5066, 0.142, 0.5477], ["O", 0.6267, 0.4251, 0.6383], ["Ga", 0.9688, 0.162, 0.8807], ["O", 0.8547, 0.1748, 0.5556], ["O", 0.6298, 0.5096, 0.7881], ["Ga", 0.1081, 0.0515, 0.6235], ["O", 0.055, 0.0002, 0.5697], ["Ga", 0.9196, 0.3965, 0.9178], ["O", 0.7018, 0.7989, 0.5949], ["Ga", 0.2438, 0.0506, 0.8978], ["Ga", 0.5387, 0.8116, 0.613], ["Ga", 0.6568, 0.5319, 0.9206], ["O", 0.3705, 0.5187, 0.6382], ["Ga", 0.0882, 0.4498, 0.7382], ["O", 0.8433, 0.8728, 0.4549], ["Ga", 0.9519, 0.5555, 0.5269], ["O", 0.8301, 0.2693, 0.6597], ["O", 0.7665, 0.2881, 0.8141], ["Ga", 0.3482, 0.3719, 0.6128], ["O", 0.9212, 0.6003, 0.6861], ["O", 0.8548, 0.507, 0.6206], ["Ga", 0.3941, 0.7461, 0.7818], ["O", 0.2677, 0.5088, 0.9426], ["O", 0.4698, 0.9851, 0.4792], ["O", 0.1853, 0.9081, 0.8804], ["O", 0.4311, 0.2422, 0.9563], ["O", 0.7979, 0.0224, 0.6133]]}, "definitions": "The barrier for holes is the channel's valence edge less the insulator's, and that for electrons is the insulator's conduction edge less the channel's. By our own rule, the glass's valence edge passes over one filled level for every 20 anions, which in oxides usually puts it 0.2 to 0.7 eV under the highest, and with nitrogen can put it further. Its conduction edge passes over up to as many empty levels that are spread over fewer than ten atoms.", "run_times": ["r²SCAN and HSE06 on the channel's crystal in our DFT code (8 atoms): 44 s on 16 vCPUs (Intel Xeon).", "melt, quench and vibrations of the glass with PET-MAD, 6 runs (125 atoms): 2,142 to 2,286 s each on 4 vCPUs (AMD EPYC).", "r²SCAN relaxation of the glass in our DFT code, 6 runs (125 atoms): 135 to 645 s each on 16 vCPUs (AMD EPYC, Intel Xeon).", "levels of the glass in our DFT code, once with HSE06 and twice with dielectric-dependent PBE0, 6 runs (125 atoms): 434 to 827 s each on 16 vCPUs (AMD EPYC).", "melt and quench of the insulator on the channel with PET-MAD, 10 runs (254 atoms): 618 to 1,882 s each on 16 vCPUs (AMD EPYC, Intel Xeon).", "r²SCAN relaxation of the stack in our DFT code, 10 runs (254 atoms): 312 to 613 s each on 16 vCPUs (AMD EPYC, Intel Xeon)."]}